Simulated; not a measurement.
{"film": "amorphous In–Ga–Zn oxide (In:Ga:Zn = 2:1:2)", "defect": "one added H", "method": "Plane-wave PAW DFT in VASP 6.6.1, with the potentials In_d, Ga_d_GW, Zn, O and H, at 450 eV, in a periodic amorphous cell of about 72 metal atoms, made self-consistent at the one k-point (¼, ¼, ¼). Each run begins with a rough one in PBEsol, which in a charged cell gives a BRMIX warning, as it starts from neutral atoms. Every run is a single point at a structure that r²SCAN relaxed in our DFT code, in a cell that a learned potential had quenched. A defect's structure is a minimum from a search about one site. It needn't be the lowest there, nor its charge the stable one. The cell has one defect for about 100 O, and a uniform background cancels any charge. Its O are matched to the perfect film's by the least movement, which also names any vacant site, and a distance from the defect is from the nearest of that site and its H. r²SCAN and LAK are meta-GGAs, and HSE06 is a screened hybrid. A quadrupole coupling, as NMR sees it, is C_Q = eQV_zz/h, where V_zz is the largest principal value in size of the electric field gradient at the nucleus, with the atoms at rest and no spin. η is that tensor's asymmetry, from 0 to 1, and near 1 the sign of C_Q means little. Q is 2.85783 for ²H, −25.58 for ¹⁷O, 772 for ¹¹⁵In, 107 for ⁷¹Ga and 122 for ⁶⁷Zn, in mb (Pyykkö, Mol. Phys. 116, 1328, 2018), the last good to 8%. The cores are frozen, so their polarisation is left out. The atoms described are any H, any hydroxyl's O, the nearest metal to any H on metal and, where electrons are trapped, the nearby metal or pair of metals whose spheres gain most s electrons in r²SCAN. Beside an H, those must also match the metals that hold the electrons in our DFT code. If that leaves no O or no metal, the most changed one is added, which is that within 4 Å whose 1s level the defect moves most, up or down. In, Ga and Zn count as bonded to O within 2.65, 2.35 and 2.5 Å, and to H within 2.45, 2.2 and 2.25, and H to O within 1.3.", "film's_making": "The film is modelled by 7 cubic, periodic and stoichiometric cells of 161 atoms, with no surface and no hydrogen of their own. A learned potential cooled each from a melt, at 10 K/ps from 1,900 to 700 K, at no pressure. 1 more of this film's cells was dropped for beginning to crystallise. r²SCAN relaxed the cells to zero pressure, though a cube keeps a shear stress of about 1 GPa, and aged them: it put a vacancy (neutral, and +2) or a proton at each O, or a hydride beside each metal atom, relaxed, undid that and relaxed again, and kept any form that was over 0.04 eV lower with no O–O or metal–metal bond. A wider search can still find lower ones. A sputtered or ALD film isn't made so, and its structure may differ.", "known_errors": "Against PySCF's r²SCAN with all electrons in 11 small molecules, the gradients at In, Ga and Zn were on average 10 to 12% too small with the usual potentials, and 2 to 4% with semicore ones, which free the next s and p shells. With either they were about 4% too small at O, and 3% too large at H. In four cells of amorphous InGaZnO₄, semicore potentials raised In's by 10%, Ga's by 9% and Zn's by 4%. No value here is corrected for that. In five defects' cells with the usual potentials, a cutoff of 600 eV or four k-points moved an element's in r²SCAN by under 1% on average. No larger cell was tried, and no second code has repeated a film.", "lab_check": "Against seven measured couplings of Zn, Ga and O in crystalline oxides and hydroxides, r²SCAN's median miss was 20%, which misses our bar of 15%, LAK's 20% and HSE06's 18%. r²SCAN's were 20 to 26% too small at three Ga, 43% at the one Zn, and up to 17% too large at three O. With semicore potentials, which we tried afterwards, its median miss was 18%. We found none at In or H, or in a film.", "series": "Quadrupole couplings: added H atoms in amorphous In–Ga–Zn oxide (In:Ga:Zn = 2:1:2)", "cell": {"name": "cell 5, site 157", "atoms_with_no_defect": "In28 Ga14 Zn28 O91", "side_Å": 12.76, "film's_density_g/cm³": 6.03}, "charge": "+1", "hydrogen_is": "a hydroxyl", "atoms_within_4_Å_of_the_defect_or_described_below,_by_their_numbers_in_this_cell,_xyz_in_Å": "H 161: 0.00 0.00 0.00; O 98: -1.02 0.05 0.15; O 138: 1.47 -0.05 -0.06; In 9: 1.65 1.63 1.19; In 13: -1.96 -1.16 -1.47; Ga 39: -2.16 1.66 -0.06; In 7: -1.37 0.19 2.43; O 140: -0.16 2.00 2.09; In 12: 2.13 0.44 -2.01; O 157: 0.68 1.90 -2.23; In 18: 2.60 -1.89 0.23; O 76: -2.68 0.92 -1.66; O 112: -0.82 -3.03 -1.19; O 79: -0.10 -1.24 3.29; O 91: -2.93 1.33 1.60; O 119: 1.41 -3.15 1.32; O 111: -2.84 -1.60 1.74; O 152: 2.57 0.77 2.77; O 74: -1.16 -1.43 -3.42; O 135: 3.06 -1.54 -1.85; O 78: 2.20 3.25 0.10", "nuclei": [{"nucleus": "²H of atom 161", "is": "a hydroxyl's H", "neighbours_(and_how_many_O_each_metal_has)": "nearest O at 1.031 and 1.47 Å; its O has Ga at 1.98 Å (4 O), In at 2.24 Å (5 O), In at 2.31 Å (6 O)", "C_Q_MHz": {"r²SCAN": 0.131, "LAK": 0.127, "HSE06": 0.131}, "η": {"r²SCAN": 0.12, "LAK": 0.13, "HSE06": 0.12}}, {"nucleus": "¹⁷O of atom 98", "is": "a hydroxyl's O", "neighbours_(and_how_many_O_each_metal_has)": "Ga at 1.98 Å (4 O), In at 2.24 Å (5 O), In at 2.31 Å (6 O); H at 1.031 Å", "from_the_defect_Å": 1.03, "in_the_perfect_film": "Ga at 1.89 Å (4 O), In at 2.20 Å (5 O), In at 2.23 Å (6 O), In at 2.35 Å (5 O)", "moved_from_there_Å": 0.35, "in_the_perfect_film_in_r²SCAN": {"C_Q_MHz": 2.96, "η": 0.52}, "C_Q_MHz": {"r²SCAN": -2.99, "LAK": -3.11, "HSE06": -3.02}, "η": {"r²SCAN": 0.92, "LAK": 0.81, "HSE06": 0.97}}, {"nucleus": "⁷¹Ga of atom 39", "is": "the most changed metal within 4 Å", "neighbours": "O at 1.84, 1.85, 1.86 and 1.98 Å; nearest metal In at 2.99 Å", "from_the_defect_Å": 2.72, "in_the_perfect_film": "O at 1.84, 1.86, 1.87 and 1.89 Å; nearest metal In at 2.96 Å", "moved_from_there_Å": 0.11, "in_the_perfect_film_in_r²SCAN": {"C_Q_MHz": 27.0, "η": 0.04}, "C_Q_MHz": {"r²SCAN": 32.5, "LAK": 32.7, "HSE06": 33.8}, "η": {"r²SCAN": 0.25, "LAK": 0.25, "HSE06": 0.25}}], "other_atoms_within_4_Å": {"columns": "the atom (and its neighbours), its distance from the defect in Å, C_Q in MHz in the perfect film in r²SCAN, the same here in r²SCAN, LAK and HSE06, and η here in r²SCAN", "rows": ["O 138 (In3) 1.47 4.54 2.61 2.40 2.79 0.89", "In 9 (4 O, was 5 O) 2.61 -226 181 -179 -190 0.99", "In 13 (5 O) 2.71 -142 165 161 174 0.91", "In 7 (6 O) 2.79 -200 -289 -286 -307 0.39", "O 140 (In2Ga) 2.90 4.86 4.62 4.27 4.89 0.38", "In 12 (5 O) 2.96 191 -173 -170 -183 0.66", "O 157 (InGaZn) 3.01 -3.43 -3.01 -2.79 -3.17 0.95", "In 18 (5 O) 3.22 273 -239 -236 -253 0.62", "O 76 (In2Ga) 3.29 4.59 4.24 3.92 4.48 0.10", "O 112 (In2Zn) 3.36 5.43 5.01 4.58 5.34 0.11", "O 79 (In2Zn, was In2GaZn) 3.52 -1.96 3.70 3.43 3.88 0.79", "O 91 (InGaZn) 3.59 5.52 5.96 5.49 6.23 0.71", "O 119 (In3Zn) 3.69 -2.93 -3.45 -3.23 -3.64 0.60", "O 111 (InGa2) 3.69 5.31 5.34 4.98 5.58 0.60", "O 152 (In2Zn2, was In2Zn) 3.86 4.80 3.70 3.45 3.94 0.41", "O 74 (In2Ga) 3.89 4.68 3.92 3.59 4.18 0.94", "O 135 (In4) 3.89 -2.82 -2.82 -2.57 -3.01 0.74", "O 78 (In2Zn) 3.93 5.27 5.11 4.69 5.38 0.55"]}, "run_times": ["r²SCAN ground state, with core levels and field gradients, in VASP, 2 runs (161 to 162 atoms): 564 to 596 s each on 16 vCPUs (AMD EPYC).", "LAK ground state, with core levels and field gradients, in VASP (162 atoms): 589 s on 16 vCPUs (Intel Xeon).", "HSE06 ground state, with core levels and field gradients, in VASP (162 atoms): 3,615 s on 16 vCPUs (AMD EPYC)."]}